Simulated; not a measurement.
{"formula": "Ba2AuGa7", "space_group": "P-4m2", "property": "Mössbauer parameters", "of": {"nucleus": "197Au"}, "method": {"name": "r²SCAN", "program": "dft", "known_error": "Those of linear gold(I) were 11 to 38% too small, and those of square-planar gold(III) up to 1.9 mm/s off, most of all where the measured one is near zero."}, "notes": ["Spin–orbit coupling is left out, which can move the gradients at and beside Au. In our tests it moved some heavy elements' by next to nothing, and Bi's in Bi₂Se₃ by over half.", "The line was fitted to shifts from −1.47 to +2.45 mm/s, so one outside that range may be further off."], "structure": {"cell": {"a": 4.554, "c": 10.842}, "sites": [["Ba", "2g", 0, 0.5, 0.2508], ["Au", "1a", 0, 0, 0], ["Ga", "1b", 0.5, 0.5, 0], ["Ga", "1c", 0.5, 0.5, 0.5], ["Ga", "1d", 0, 0, 0.5], ["Ga", "2g", 0, 0.5, 0.6291], ["Ga", "2g", 0, 0.5, 0.874]], "relaxed_in": "r²SCAN", "starting_structure": "a calculated one from the Alexandria database"}, "values": {"sites": {"Au": {"isomer_shift_mm_per_s": null, "quadrupole_splitting_mm_per_s": -0.96, "Vzz_1e21_V_per_m2": -9.05, "asymmetry": 0, "Vzz_axis": "along c"}}}, "ground_state": {"method": "r²SCAN", "program": "dft", "energy_above_hull_meV_per_atom": 23, "magnetic_order": "none"}, "notes_on_the_results": {"notes": ["The parameters are for atoms at rest. Velocities are for the γ ray of 77.3 keV. The splitting has the sign of eQVzz, for the ground level's tabulated quadrupole moment Q of +547 mb (Stone, IAEA, INDC(NDS)-0833, 2021).", "At Au the isomer shift comes out as +3.48 mm/s.", "At Au, a coarser mesh of k-points changes the quadrupole splitting by 0.05 mm/s.", "By Löwdin's projections in the DFT code, Au's d orbitals hold 9.59 electrons, and dxy + dx²−y² − (dxz + dyz)/2 − dz² is 0.00, with z along the axis of Vzz. These counts move charge from anions to cations, so they compare only between sites with like neighbours, and to about 0.03 electron. A positive imbalance makes Vzz more positive, but uneven p orbitals, which aren't counted, often outweigh it.", "The isomer shift is against a source in Pt, from the density at the nucleus by a straight line that is fitted to the measured shifts of 12 sites. It misses those by nearly a fifth of their range, so the shift isn't given as a value.", "The remaining notes are on the crystal's structure and ground state.", "Another structure of this formula, one built by analogy with a form of Ca₂AuGa₇, in space group P4mm, lies 16 meV per atom below the crystal."]}, "run_times": {"this_property": ["r²SCAN single point with electric field gradients (10 atoms, 1,690 k-points): 2.0 min on 4 vCPUs (Intel Xeon).", "r²SCAN single point with electric field gradients on a coarser k-mesh as a check (10 atoms, 784 k-points): 64 s on 4 vCPUs (Intel Xeon).", "r²SCAN single point (10 atoms, 384 k-points): 37 s on 4 vCPUs (AMD EPYC).", "Together these used 15 vCPU-minutes."]}}